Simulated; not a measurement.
{"formula": "Rb3NpF7", "space_group": "Cm", "property": "electric field gradients and quadrupole couplings", "method": {"name": "r²SCAN+U (U = 1 eV on Np)", "program": "dft", "known_error": "In our tests on 74 crystals, none a known magnet or with a U, 83 quadrupole couplings lay typically 10% from the measured ones, but small ones can be far off, and in four salts with nearly degenerate d orbitals Fe's Mössbauer splittings were mostly 1.6 to 3 times too large."}, "notes": ["The gradients are for atoms at rest. Vzz is the tensor's principal value of largest size. A coupling is the size of eQVzz/h, for the isotope's tabulated quadrupole moment Q (Stone, IAEA, INDC(NDS)-0833, 2021). A site's number counts its element's sites in the structure's order.", "Spin–orbit coupling is left out, which can move the gradients at and beside Np. In our tests it moved some heavy elements' by next to nothing, and Bi's in Bi₂Se₃ by over half.", "The gradients are those of the magnetic state, whose order, uneven filling of the orbitals or slight distortion can give a site a gradient or an asymmetry that the structure's symmetry forbids. Where it makes a site's atoms differ, the largest is given. An NQR line leaves out the hyperfine field of that order, which would split it.", "The remaining notes are on the crystal's structure and ground state.", "The ground state's moments on neptunium are the spins alone, without the orbital moments that spin–orbit coupling brings. The real moments on neptunium, and their order, may be quite different, or they may vanish.", "With spin–orbit coupling a gap in r²SCAN+U is usually too narrow, so it needn't be nearer the real one than the gap without.", "r²SCAN+U can choose the wrong magnetic order, or give one to a crystal that really has none."], "caution": "The crystal's structure or ground state is in some doubt; see the notes after the results.", "structure": {"cell": {"a": 9.065, "b": 8.587, "c": 7.352, "beta": 124.57}, "sites": [["Rb", "2a", 0, 0, 0], ["Rb", "4b", 0.0027, 0.2639, 0.5181], ["Np", "2a", 0.4589, 0, 0.9856], ["F", "2a", 0.1507, 0, 0.7645], ["F", "2a", 0.3639, 0, 0.2081], ["F", "2a", 0.6379, 0, 0.8695], ["F", "4b", 0.1319, 0.3194, 0.23], ["F", "4b", 0.3689, 0.214, 0.7758]], "relaxed_in": "r²SCAN+U (U = 1 eV on Np)", "starting_structure": "a calculated one from the Alexandria database"}, "values": {"sites": {"Rb1": {"Vzz_1e21_V_per_m2": 6.37, "asymmetry": 0.39, "Vzz_axis": "at 78° to its shortest bond (to F)", "isotope": "87Rb", "quadrupole_coupling_size_MHz": 20.6, "highest_NQR_line_MHz": 10.5}, "Rb2": {"Vzz_1e21_V_per_m2": 6.42, "asymmetry": 0.62, "Vzz_axis": "at 66° to its shortest bond (to F)", "isotope": "87Rb", "quadrupole_coupling_size_MHz": 20.7, "highest_NQR_line_MHz": 11.0}, "Np": {"Vzz_1e21_V_per_m2": null}, "F1": {"Vzz_1e21_V_per_m2": 4.31, "asymmetry": 0.17}, "F2": {"Vzz_1e21_V_per_m2": 3.44, "asymmetry": 0.3}, "F3": {"Vzz_1e21_V_per_m2": 3.24, "asymmetry": 0.54}, "F4": {"Vzz_1e21_V_per_m2": 3.22, "asymmetry": 0.48}, "F5": {"Vzz_1e21_V_per_m2": 3.3, "asymmetry": 0.51}}}, "ground_state": {"method": "r²SCAN+U", "program": "dft", "energy_above_hull_meV_per_atom": 3, "magnetic_order": "ferromagnetic", "kind_of_order_is_decided_in_this_method": false}, "notes_on_the_results": {"notes": ["In 10²¹ V/m², Vzz comes out as +3.36 (asymmetry 0.52) at Np. That isn't given as a value, since the f shell may be partly filled, and this calculation can't be relied on for which of its orbitals are filled.", "The remaining notes are on the crystal's structure and ground state.", "The magnetic order is undecided, since the lowest states are too close to rank with confidence.", "The electrons with a U may settle in several states, and this is the lowest that a search found in this cell."]}, "run_times": {"this_property": ["r²SCAN+U single point with electric field gradients (11 atoms, 180 k-points, spin-polarised): 37 s on 16 vCPUs (Intel Xeon)."]}}